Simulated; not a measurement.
{"formula": "Ca3Ga3NbSi2O14", "space_group": "P321", "property": "band gap under pressure", "method": {"name": "r²SCAN, from cells of slightly less and more volume with the shape and atoms relaxed, at 0 K", "program": "dft", "known_error": "In our tests of r²SCAN on nine mostly stiff crystals without moments, the gap's dE/d ln V was on average 1.0 eV from the measured one and its dE/dP 7 meV per GPa, though a soft crystal's error per GPa can be many times that."}, "notes": ["The remaining notes are on the crystal's structure and ground state.", "In a wide-gap oxide of Ti, V, Nb, Ta, Mo or W, the gap in r²SCAN is typically 0 to 15% below the measured edge of absorption, by our tests."], "values": {"gap_slope_with_pressure_meV_per_GPa": 19.2, "gap_slope_with_log_volume_eV": -2.11, "least_direct_gap_slope_with_log_volume_eV": -1.2, "hydrostatic_bulk_modulus_GPa": 110}, "structure": {"cell": {"a": 8.097, "c": 4.98}, "sites": [["Ca", "3e", 0.4236, 0, 0], ["Ga", "3f", 0.7455, 0, 0.5], ["Nb", "1a", 0, 0, 0], ["Si", "2d", "1/3", "2/3", 0.4488], ["O", "2d", "1/3", "2/3", 0.7695], ["O", "6g", 0.0833, 0.225, 0.763], ["O", "6g", 0.1553, 0.6792, 0.3097]], "relaxed_in": "r²SCAN", "starting_structure": "a calculated one from the Materials Project"}, "ground_state": {"method": "r²SCAN", "program": "dft", "energy_above_hull_meV_per_atom": 10, "band_gap_eV": 4.22, "magnetic_order": "none"}, "notes_on_the_results": {"notes": ["With 2% less and more volume (steps of 0.02 in ln V), and the shape and atoms relaxed, the pressure changes by +2.30 and −2.10 GPa, which is a bulk modulus of 110 GPa. Each 1% of volume changes a by 0.40% and c by 0.20%.", "The r²SCAN gap changes by +41 meV when squeezed and by −43 meV when stretched, so dE/d ln V is −2.11 eV and dE/dP is 19.2 meV per GPa.", "The least direct gap changes by +21 meV when squeezed and by −27 meV when stretched, so its dE/d ln V is −1.20 eV and its dE/dP is 10.9 meV per GPa."]}, "run_times": {"this_property": ["r²SCAN relaxation in a fixed cell, 5 runs (23 atoms, 180 k-points): from 16 s (2 steps) to 39 s (5 steps) on 16 vCPUs (AMD EPYC), summing to 2.3 min.", "r²SCAN single point with band energies, 3 runs (23 atoms, 36 k-points, bands at 17 k-points): 25 to 28 s each on 4 vCPUs (AMD EPYC), summing to 79 s.", "Together these used 42 vCPU-minutes."]}}